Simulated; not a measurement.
{"formula": "LaScMoO6", "space_group": "P312", "property": "Bader charges", "method": {"name": "r²SCAN, with Bader's analysis of the density", "program": "our DFT code", "known_error": "In our tests on over 100 crystals, our DFT code's and VASP's mean charges of an element differed by 0.01 e in the median, and by about 0.3 e at most, in perchlorates, where our DFT code's match a calculation with all the electrons."}, "notes": ["A Bader charge is not an oxidation state: in a salt it's usually smaller, and in an alloy it also counts how the atoms share the space.", "Our own script averages the atoms' charges, and gives any maximum of the density on a bond between two like atoms of a non-metal or metalloid to those atoms.", "The remaining notes are on the crystal's structure and ground state.", "The gap in r²SCAN is typically 20 to 30% too narrow, by our tests."], "values": {"mean_charges_e": {"La": 2.3, "Sc": 2.09, "Mo": 2.89, "O": -1.21}, "mean_basin_volumes_Å3": {"La": 19.3, "Sc": 8.2, "Mo": 8.4, "O": 14.7}}, "structure": {"cell": {"a": 5.301, "c": 5.112}, "sites": [["La", "1a", 0, 0, 0], ["Sc", "1d", "1/3", "2/3", 0.5], ["Mo", "1f", "2/3", "1/3", 0.5], ["O", "6l", 0.3808, 0.0236, 0.7123]], "relaxed_in": "r²SCAN", "starting_structure": "a calculated one from the Alexandria database"}, "ground_state": {"method": "r²SCAN", "program": "our DFT code", "energy_above_hull_meV_per_atom": 66, "magnetic_order": "none"}, "run_times": {"this_property": ["Our DFT code, r²SCAN single point with Bader charges (9 atoms, 392 k-points): 15 s on 4 vCPUs (AMD EPYC)."]}}